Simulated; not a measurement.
{"formula": "Cu5Ga", "space_group": "R32", "property": "electric field gradients and quadrupole couplings", "method": {"name": "r²SCAN", "program": "dft", "known_error": "In our tests on 74 crystals, 83 quadrupole couplings of various elements lay typically 10% from the measured ones, and within 25% four times in five, though small ones can be far off."}, "notes": ["The gradients are for atoms at rest. Vzz is the tensor's principal value of largest size. A coupling is the size of eQVzz/h, for the isotope's tabulated quadrupole moment Q (Stone, IAEA, INDC(NDS)-0833, 2021). A site's number counts its element's sites in the structure's order."], "caution": "Some of these results are doubtful; see the notes after them.", "values": {"sites": {"Cu1": {"Vzz_1e21_V_per_m2": -1.23, "asymmetry": 0.0, "Vzz_axis": "along c", "isotope": "63Cu", "quadrupole_coupling_size_MHz": 6.56, "highest_NQR_line_MHz": 3.28}, "Cu2": {"Vzz_1e21_V_per_m2": 1.73, "asymmetry": 0.42, "Vzz_axis": "at 73° to its shortest bond (to Cu)", "isotope": "63Cu", "quadrupole_coupling_size_MHz": 9.22, "highest_NQR_line_MHz": 4.74}, "Ga": {"Vzz_1e21_V_per_m2": null}}}, "structure": {"cell": {"a": 4.431, "c": 12.585}, "sites": [["Cu", "6c", 0, 0, 0.1665], ["Cu", "9d", 0.6675, 0, 0], ["Ga", "3b", 0, 0, 0.5]], "relaxed_in": "r²SCAN", "starting_structure": "a calculated one, made by putting other elements into a structure from the Materials Project or the Crystallography Open Database and relaxing it with the learned potential PET-OMat"}, "ground_state": {"method": "r²SCAN", "program": "dft", "energy_above_hull_meV_per_atom": 0, "magnetic_order": "none"}, "notes_on_the_results": {"notes": ["In 10²¹ V/m², Vzz comes out as +0.25 (asymmetry 0.00) at Ga. That isn't given as a value, since it changes much with the k-points.", "At Cu1, a coarser mesh of k-points changes the gradient by 11%.", "By Löwdin's projections, Cu1's d orbitals hold 9.76 electrons, and dxy + dx²−y² − (dxz + dyz)/2 − dz² is −0.03, with z along the axis of Vzz; Cu2's d orbitals hold 9.78 electrons, and dxy + dx²−y² − (dxz + dyz)/2 − dz² is +0.03, with z along the axis of Vzz. These counts move charge from anions to cations, so they compare only between sites with like neighbours, and to about 0.03 electron. A positive imbalance makes Vzz more positive, but uneven p orbitals, which aren't counted, often outweigh it."]}, "run_times": {"this_property": ["r²SCAN single point with electric field gradients (6 atoms, 6,400 k-points): 23 s on 16 vCPUs (AMD EPYC).", "r²SCAN single point with electric field gradients (6 atoms, 14×14×14 k-mesh): 40 s on 4 vCPUs (AMD EPYC).", "r²SCAN single point (6 atoms, 11×11×11 k-mesh): 27 s on 4 vCPUs (AMD EPYC).", "Together these used 11 vCPU-minutes."]}}